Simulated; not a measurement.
{"formula": "VW5Mo2", "space_group": "I4/mmm", "property": "orbital make-up of the electronic states", "method": {"name": "r²SCAN, with Löwdin's projections of the states", "program": "our DFT code", "known_error": "In our tests on 61 crystals, our DFT code and VASP agreed within 0.05 eV on a centre and 1 point on a share nine times in ten, but another choice of orbitals often changes a share by 10 to 60% of itself, and typically moves a centre by 0.1 eV, or by 0.3 for an early metal's d and 0.7 for a metal's p."}, "notes": ["Our DFT code projects the states on free atoms' orbitals, made orthogonal by Löwdin's method, and our own script averages over energy, so counts and shares are approximate.", "A shell's centre is the mean energy of the middle 80% of its filled states, over all its element's atoms, and its marks are the means around their 10% and 90% points. Its count includes its share of the bonds, so a formally empty shell has one too.", "Energies are from the Fermi level, and states are counted down to −17 eV. A shell may have gaps between its marks, so its centre is a mean and needn't be a level. Weight in a distant band can pull a mark far out, and the centre too.", "Densities of states are of both spins, and are converged to about 5%, except beside narrow peaks and in dips. Those at the Fermi level are averaged over about 0.1 eV, so beside a steep edge they take in its tail.", "The rest of the states lies in shells that aren't named, such as most elements' outer s, or in no orbital, as between the atoms. Most metals' empty p shells aren't projected on, so their neighbours' counts and shares take in part of that weight.", "These states are calculated without spin–orbit coupling, which would split W 5d."], "values": {"filled_shells": {"V 3d": {"electrons_per_atom": 3.9, "centre_eV": -1.94, "lower_mark_eV": -4.2, "upper_mark_eV": -0.7}, "W 5d": {"electrons_per_atom": 4.9, "centre_eV": -2.94, "lower_mark_eV": -5.0, "upper_mark_eV": -1.1}, "Mo 4d": {"electrons_per_atom": 5.2, "centre_eV": -3.04, "lower_mark_eV": -5.1, "upper_mark_eV": -1.2}}, "states_at_the_fermi_level_per_eV_per_atom": 0.43, "mean_states_per_eV_per_atom_in_ranges_from_the_fermi_level": {"−1.5 to 0 eV": 0.72, "−0.3 to 0 eV": 0.4, "0 to 0.3 eV": 0.46, "0 to 1.5 eV": 0.67}, "shares_at_the_fermi_level_percent": {"W 5d": 45, "Mo 4d": 20, "V 3d": 17, "the rest": 18}, "states_at_the_fermi_level_per_eV_per_atom_of_its_element": {"V 3d": 0.59, "W 5d": 0.31, "Mo 4d": 0.35}}, "structure": {"cell": {"a": 6.281, "c": 6.281}, "sites": [["V", "2a", 0, 0, 0], ["W", "2b", 0, 0, 0.5], ["W", "8f", 0.25, 0.25, 0.25], ["Mo", "4c", 0, 0.5, 0]], "relaxed_in": "r²SCAN", "starting_structure": "a calculated one from the Alexandria database"}, "ground_state": {"method": "r²SCAN", "program": "our DFT code", "energy_above_hull_meV_per_atom": 11, "magnetic_order": "none"}, "notes_on_the_results": {"notes": ["Within 1.5 eV of the Fermi level the density of states, per eV and atom and averaged over about 0.1 eV, is highest (1.23) at the lower end of that range. Within 1.5 eV of the Fermi level it is lowest (0.33) at −0.35 eV."]}, "run_times": {"this_property": ["Our DFT code, r²SCAN single point with density of states (8 atoms, 8×8×8 k-mesh, 15×15×15 k-mesh for the density of states): 17 s on 16 vCPUs (AMD EPYC)."]}}